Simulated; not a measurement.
{"formula": "Tm4Mn4Sn7", "space_group": "I4/mmm", "property": "magnetic ground state among collinear orders", "method": {"name": "r²SCAN", "program": "our DFT code", "known_error": "On metals of V to Ni other than oxides and halides in our tests, it told rightly whether a magnet has a net moment or is an antiferromagnet in 82 of 96, made strong magnets' net moments 14% too large on average, and gave moments to 13 of 22 that have no magnetic order. Its competing phases and elements may have used any of our builds. Put on one zero, their energies agreed within 0.13 meV per atom in nine of ten, but about one magnetic run in fifty ended in another state."}, "notes": ["The moments are spins alone, and a site's is that within a sphere whose radius is about 0.4 of its atom's shortest bond.", "A label such as Tm2 counts that element's sites, in the structure's order.", "Tm is calculated as trivalent, with its 4f electrons held in the core, so their moment and levels are left out. Its PAW file is pslibrary's, regenerated with an added f projector that was set by agreement with VASP.", "Plain r²SCAN's moments in the antiferromagnetic metals that we tested were about right where the measured ones are large, but 1 to 2 μB too high where those are about 2 μB or less. Plain r²SCAN also gives moments, small or large, to many metals that have no magnetic order.", "It has no run with spin–orbit coupling, since our DFT code can't add it with our PAW files that hold 4f electrons in the core, and we run VASP with it for magnetic cells of at most 48 atoms, where this one has 60."], "caution": "Some of these results are doubtful; see the notes after them.", "structure": {"cell": {"a": 14.951, "c": 5.943}, "sites": [["Tm", "8h", 0.3612, 0.3612, 0], ["Tm", "8i", 0.1928, 0, 0], ["Mn", "16k", 0.1503, 0.6503, 0.25], ["Sn", "4e", 0, 0, 0.2506], ["Sn", "8h", 0.2013, 0.2013, 0], ["Sn", "8i", 0.4037, 0, 0], ["Sn", "8j", 0.2168, 0.5, 0]], "relaxed_in": "r²SCAN", "starting_structure": "a measured one from the Crystallography Open Database"}, "values": {"magnetic_order_without_4f_moments": "antiferromagnetic", "kind_of_order_is_decided_in_this_method": true, "net_moment_without_4f_moments_μB_per_formula_unit": 0.0, "site_moments_without_4f_moments_μB": {"Tm2": [0.07, -0.07], "Mn": [3.75, -3.75], "Sn3": [0.16, -0.16], "Sn4": [0.12, -0.12]}, "list_of_orders": [{"order": "the ground state's order (spins opposed in none of the Mn–Mn pairs at 2.96 Å, all at 4.26 Å and none at 4.49 Å)", "energy_meV_per_magnetic_atom": -39}, {"order": "spins opposed in none of the Mn–Mn pairs at 2.96 Å, all at 4.26 Å and half at 4.49 Å", "energy_meV_per_magnetic_atom": -15.6}, {"order": "parallel spins", "energy_meV_per_magnetic_atom": 0}, {"order": "spins opposed in half of the Mn–Mn pairs at 2.96 Å, half at 4.26 Å and none at 4.49 Å", "energy_meV_per_magnetic_atom": 9.2}, {"order": "spins opposed in all of the Mn–Mn pairs at 2.96 Å, all at 4.26 Å and all at 4.49 Å", "energy_meV_per_magnetic_atom": 18.1}]}, "ground_state": {"method": "r²SCAN", "program": "our DFT code", "energy_above_hull_meV_per_atom": 0}, "notes_on_the_results": {"notes": ["By their coarse meshes of k-points, the list's energies can be several meV off.", "Spins are parallel out to 2.97 Å, and opposed in all of the Mn–Mn pairs at 4.22 Å and in none at 4.49 Å. The spins form (100) layers 3.0 to 4.5 Å apart, two up and two down.", "This is the lowest state found from 30 collinear starts. The list's distances and energies, per Mn, are from rougher runs with fewer k-points, on the structure relaxed from parallel spins. With the two compared states relaxed and with the full k-points, this state lies 39 meV per Mn below parallel spins. The list leaves out further states, from +14.0 up."]}}